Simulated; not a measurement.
{"formula": "Ca9In4N", "space_group": "I4/m", "property": "optical response and colour of a metal", "method": {"name": "r²SCAN", "program": "dft", "known_error": "In our tests on 21 metals, its reflectance near 633 nm missed the measured one by 4 percentage points in the median, but by 19 to 28 in copper, TiN and AuAl₂, and in an earlier test by 38 in VN."}, "notes": ["The spectrum is that of independent particles, without local fields or spin–orbit coupling. The free electrons' damping isn't calculated, but taken as 0.1 eV. The transitions between bands are smeared by 0.1 eV, and their lifetimes, which would smooth peaks and dips, are left out.", "A reflectance is a flat surface's at normal incidence, and the colour is that of its mirror reflection in daylight. They and ε are means over polarisations. The film is free-standing and has that mean ε, and the sunlight is AM1.5G. The sphere is far smaller than the wavelength, and a value for a range is a mean over photon energy.", "The lowest plasmon is taken as the first energy at which ε₁ rises through zero with an ε₂ under 2, or under 5 if that zero is sharp. The strongest peak of energy loss can lie far higher. Over 8 eV ε₁ often grazes zero, so the plasmon can be many eV wide, and another zero could have counted. Its energy hasn't been tested against measurement."], "structure": {"cell": {"a": 12.57, "c": 5.266}, "sites": [["Ca", "2a", 0, 0, 0], ["Ca", "8h", 0.1054, 0.3673, 0], ["Ca", "8h", 0.3319, 0.5824, 0], ["In", "8h", 0.1221, 0.758, 0], ["N", "2b", 0, 0, 0.5]], "relaxed_in": "r²SCAN", "starting_structure": "a calculated one, made by putting other elements into a structure from the Materials Project or the Crystallography Open Database and relaxing it with the learned potential PET-OMat"}, "values": {"unscreened_plasma_energy_of_free_electrons_eV": 2.23, "least_unscreened_plasma_energy_over_polarisations_eV": 2.12, "polarisation_of_plasmon_and_onset": "along c", "lowest_plasmon_eV": 10.46, "interband_onset_eV": null, "reflectance_percent": {"450 nm": 42, "550 nm": 43, "633 nm": 56, "650 nm": 57}, "permittivity_at_633_nm": {"ε1": -5.2, "ε2": 8.8}, "interband_ε2": {"0.5 eV": 40, "0.75 eV": 39, "1 eV": 33, "1.25 eV": 19, "1.5 eV": 16, "2 eV": 8.1, "3 eV": 6.4, "5 eV": 3.9}, "plasmonic_quality_−ε1/ε2_at_633_nm": 0.59, "colour_CIELAB": {"L*": 73, "a*": 6, "b*": 4, "C*": 7}, "sunlight_absorbed_by_an_opaque_piece_percent": 45, "daylight_through_a_10_nm_film_percent": 47, "width_of_hyperbolic_range_eV": 0.0, "absorption_of_a_small_sphere_in_water_um2_per_um3": {"400 to 700 nm": 33, "700 to 1350 nm": 8.0}, "mean_interband_ε2_from_800_to_2500_nm": 29}, "ground_state": {"method": "r²SCAN", "program": "dft", "energy_above_hull_meV_per_atom": 44, "magnetic_order": "none"}, "notes_on_the_results": {"notes": ["The free electrons' plasma energy is 2.23 eV (2.1 across c and 2.4 along c). The plasmon is given for light polarised along c, where the crystal conducts best. That polarisation's ε₁ first rises through zero at 2.25 eV, but with an ε₂ of 7.8 that is too damped to count as a plasmon. The lowest zero that is sharp, or has little loss, is the plasmon at 10.46 eV.", "For light polarised along c, the ε₂ of the transitions between bands is already over 1 at 0.3 eV, the lowest energy that is looked at, so no onset is given. A clear window, in which it stays under 1 just above the plasmon, is looked for only where the plasmon lies under 5 eV.", "At 633 nm, depending on the polarisation, it reflects 58% across c and 50% along c, a contrast of 8 points.", "The absorption of a small sphere of it in water has no strong, clear peak between 0.5 and 5 eV, but rises to 81 μm² per μm³ by 5 eV. The sphere's plasmon needs ε₁ near −3.5 and a small ε₂.", "From 2.25 eV to 2.36 eV, ε₁ is negative for one polarisation and positive for another, and that is the widest of several such stretches. But to count as hyperbolic it has to be larger in size than ε₂ in both, and no such range is 0.05 eV wide. Within that stretch it comes nearest at 2.32 eV, where ε is −1.9 + 7.7i across c and 0.15 + 8.3i along c."]}, "run_times": {"this_property": ["r²SCAN single point with independent-particle optics (14 atoms, 160 k-points, 80-point k-mesh for the optics, 234 bands, k·p interpolation between the k-points): 2.2 min on 4 vCPUs (AMD EPYC)."]}}